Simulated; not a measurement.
{"formula": "CaGaO(BO3)", "space_group": "Ccc2", "property": "surface energy and band edges", "of": {"face": "(1 5 0)", "termination": "O (out of CaO2), with Ca (out of CaO2) at 0.53 Å, B (out of O2B) at 1.12 Å, half a plane of O at 1.67 Å, O at 2.01 Å, 2 O (out of O2B) at 2.19 Å, CaOB at 2.57 Å, 2 O (out of CaO2) at 2.85 Å, Ga at 3.02 Å, 2 Ga at 3.15 Å, Ga at 3.29 Å, CaO (out of CaO2) at 3.47 Å and CaOB at 3.74 Å beneath it as cut"}, "method": {"name": "r²SCAN on a slab", "program": "dft"}, "notes": ["The cut isn't flat, but goes round some atoms.", "The cut breaks 10.8 Ca–O (2.31 to 2.35 Å) bonds per nm², for the two new faces together.", "The slab is bare and stoichiometric. A learned potential (PET-OMat) chose its cut and starting positions, from which r²SCAN relaxed it, with its middle held.", "The remaining notes are on the crystal's structure and ground state.", "The gap in r²SCAN is typically 20 to 30% too narrow, by our tests."], "caution": "Some of these results are doubtful; see the notes after them.", "structure": {"cell": {"a": 8.302, "b": 15.485, "c": 5.846}, "sites": [["Ca", "8d", 0.1421, 0.0909, 0], ["Ga", "8d", 0.0178, 0.2941, 0.2731], ["B", "8d", 0.24, 0.3917, 0.5401], ["O", "8d", 0.0368, 0.2288, 0.0182], ["O", "8d", 0.129, 0.0569, 0.5735], ["O", "8d", 0.1528, 0.3701, 0.7333], ["O", "8d", 0.1971, 0.3641, 0.3229]], "relaxed_in": "r²SCAN", "starting_structure": "a measured one from the Crystallography Open Database", "slab": {"atoms": 112, "thickness_A": 11.6, "surface_cell": {"a": 5.85, "b": 22.15, "gamma": 90.0}}}, "values": {"surface_energy_J_per_m2": null, "ionisation_energy_eV": null, "electron_affinity_eV": null}, "ground_state": {"method": "r²SCAN", "program": "dft", "energy_above_hull_meV_per_atom": 10, "magnetic_order": "none"}, "notes_on_the_results": {"notes": ["More than 3.5 Å below the face, neighbouring atoms move 0.6 Å against each other as the slab relaxes, so it may no longer be a piece of this crystal. So its figures are unreliable, and none is given as a value."], "on_the_method": {"known_error": "None applies, since it gives no value."}}, "run_times": {"this_property": ["The learned potential PET-OMat, first guess at the structure, which DFT may not use (28 atoms): 10 s on 4 vCPUs (Intel Xeon).", "The learned potential PET-OMat, screening and relaxations of candidate slabs, 4 runs: from 3.8 min (at most 128 atoms, 1 face) to 16 min (at most 128 atoms, 13 faces) on 16 vCPUs, summing to 30 min.", "r²SCAN relaxation in a fixed cell (56 atoms, 6 k-points, cell with vacuum, 5 steps): 40 s on 4 vCPUs (AMD EPYC 9R45).", "r²SCAN single point, 3 runs: from 27 s (28 atoms, 48 k-points) to 80 s (56 atoms, 12 k-points, cell with vacuum) on 4 vCPUs, summing to 2.3 min.", "r²SCAN relaxation in a fixed cell, 4 runs (cell with vacuum): from 24 s (56 atoms, 6 k-points, 5 steps) to 70 s (112 atoms, 3 k-points, 7 steps) on 16 vCPUs (AMD EPYC), summing to 2.7 min.", "r²SCAN single point, 5 runs (cell with vacuum): from 13 s (56 atoms, 6 k-points) to 60 s (112 atoms, 4 k-points) on 16 vCPUs (AMD EPYC), summing to 2.9 min.", "r²SCAN single point, 2 runs: 27 s (28 atoms, 36 k-points) and 40 s (56 atoms, 6 k-points, cell with vacuum) on 4 vCPUs (AMD EPYC).", "r²SCAN single point with band energies, 2 runs (84 atoms, 12 k-points, bands at 22 k-points, cell with vacuum): 95 s to 1.9 min each on 16 vCPUs (AMD EPYC).", "r²SCAN single point with band energies, 2 runs (28 atoms, bands at 1 k-point): 20 s (24 k-points) and 23 s (32 k-points) on 4 vCPUs (AMD EPYC).", "HSE06 single point with band energies (28 atoms, 24 k-points, bands at 1 k-point): 28 s on 16 vCPUs (AMD EPYC).", "HSE06 single point, 2 runs (56 atoms, 6 k-points, cell with vacuum): 76 to 84 s each on 16 vCPUs (AMD EPYC).", "Together these used 12 vCPU-hours.", "These runs were for 3 cuts of its faces together."]}}